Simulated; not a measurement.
{"formula": "Ca3Zn4Ge4", "space_group": "Immm", "property": "orbital make-up of the electronic states", "method": {"name": "r²SCAN, with Löwdin's projections of the states", "program": "our DFT code", "known_error": "In our tests on 61 crystals, our DFT code and VASP agreed within 0.05 eV on a centre and 1 point on a share nine times in ten, but another choice of orbitals often changes a share by 10 to 60% of itself, and typically moves a centre by 0.1 eV, or by 0.3 for an early metal's d and 0.7 for a metal's p."}, "notes": ["Our DFT code projects the states on free atoms' orbitals, made orthogonal by Löwdin's method, and our own script averages over energy, so counts and shares are approximate.", "A shell's centre is the mean energy of the middle 80% of its filled states, over all its element's atoms, and its marks are the means around their 10% and 90% points. Its count includes its share of the bonds, so a formally empty shell has one too.", "In our tests against measurement (in arXiv:1505.05245 and arXiv:2007.11150), r²SCAN put the d states of Zn and Cd 1.6 to 3.2 eV too high.", "Energies are from the Fermi level, and states are counted down to −17 eV. A shell may have gaps between its marks, so its centre is a mean and needn't be a level. Weight in a distant band can pull a mark far out, and the centre too.", "Densities of states are of both spins, and are converged to about 5%, except beside narrow peaks and in dips. Those at the Fermi level are averaged over about 0.1 eV, so beside a steep edge they take in its tail.", "The rest of the states lies in shells that aren't named, such as most elements' outer s, or in no orbital, as between the atoms. Most metals' empty p shells aren't projected on, so their neighbours' counts and shares take in part of that weight.", "The empty d shell of Ca is projected on for the shares, and not for the counts.", "The d shell of Ca is wide enough to take in part of the neighbours' states, so its weight at the Fermi level can be too high."], "structure": {"cell": {"a": 4.444, "b": 6.74, "c": 14.31}, "sites": [["Ca", "2a", 0, 0, 0], ["Ca", "4j", 0.5, 0, 0.3761], ["Zn", "8l", 0, 0.3083, 0.3336], ["Ge", "4h", 0, 0.1869, 0.5], ["Ge", "4i", 0, 0, 0.2202]], "relaxed_in": "r²SCAN", "starting_structure": "a calculated one from the Alexandria database"}, "values": {"filled_shells": {"Zn 3d": {"electrons_per_atom": 10.0, "centre_eV": -8.08, "lower_mark_eV": -8.4, "upper_mark_eV": -7.7}, "Ge 4s": {"electrons_per_atom": 1.7, "centre_eV": -8.98, "lower_mark_eV": -10.7, "upper_mark_eV": -4.3}, "Ge 4p": {"electrons_per_atom": 4.0, "centre_eV": -2.94, "lower_mark_eV": -6.5, "upper_mark_eV": -1.0}}, "states_at_the_fermi_level_per_eV_per_atom": 0.15, "mean_states_per_eV_per_atom_in_ranges_from_the_fermi_level": {"−1.5 to 0 eV": 0.24, "−0.3 to 0 eV": 0.15, "0 to 0.3 eV": 0.15, "0 to 1.5 eV": 0.34}, "shares_at_the_fermi_level_percent": {"Ge 4p": 42, "Ca 3d": 27, "Ge 4s": 5, "Zn 3d": 2, "the rest": 25}, "states_at_the_fermi_level_per_eV_per_atom_of_its_element": {"Ca 3d": 0.15, "Zn 3d": 0.006, "Ge 4s": 0.021, "Ge 4p": 0.18}}, "ground_state": {"method": "r²SCAN", "program": "our DFT code", "energy_above_hull_meV_per_atom": 21, "magnetic_order": "none"}, "notes_on_the_results": {"notes": ["Within 1.5 eV of the Fermi level the density of states, per eV and atom and averaged over about 0.1 eV, is highest (0.58) at the upper end of that range. Within 1.5 eV of the Fermi level it is lowest (0.13) at +0.10 eV."]}, "run_times": {"this_property": ["Our DFT code, r²SCAN single point with density of states, 2 runs (11 atoms, 9×9×9 k-mesh, 16×16×16 k-mesh for the density of states): 64 to 65 s each on 16 vCPUs (AMD EPYC).", "Of these, the runs added for the analysis of the shells (methods run: r²SCAN) used 17 vCPU-minutes.", "Of these, the runs added for the analysis of the Fermi level (methods run: r²SCAN) used 17 vCPU-minutes.", "A calculation may also rest on runs that weren't added for it."]}}